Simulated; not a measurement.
{"step": "SiBr3I* → SiBr2I* + Br*", "face": "tetragonal MoSi₂(112)", "about": "Part of a network of reactions for the thermal atomic layer deposition of MoSi2 on itself. The slab was cut from the crystal at rev-vdW-DF2's lattice (a = 3.215, c = 7.867 Å), and is 8.3 Å thick, with its lowest 57% of atoms held and Si outermost. In rev-vdW-DF2 it had the lowest surface energy of 19 endings of 9 low-index faces that aren't polar, each in its smallest cell, at chemical potentials midway between those of the film's equilibria with its two neighbouring solids. In rev-vdW-DF2's tests of this slab with Cl, CO and an adatom, a finer k-mesh than the energies' moved an energy of adsorption by up to 0.02 eV (1.8%), a wider cell (where the site was the same) by 0.03 eV (2.3%), and more held layers by 0.09 eV (7.4%), where the percentages are of those energies' mean size. Its outer atoms shift off their symmetric places, in patterns that lie within 0.02 eV a cell of one another. The film is taken to be this form of the crystal, though it may grow in another, or be amorphous.", "method": "Plane-wave PAW DFT in our DFT code. rev-vdW-DF2 made the structures and vibrations, from starts that learned potentials proposed, and r²SCAN+rVV10, optB88-vdW and RPBE are single points on those structures. optB88-vdW is close kin to rev-vdW-DF2, so their agreement shows little, and RPBE has no dispersion, so it binds large fragments too weakly. A star marks what is adsorbed. Each fragment is alone in its cell on a clean face, where a film that grows is crowded and rough. Energies are electronic, with no zero-point energy unless they say so. The slab is Mo24Si60, with its lowest 48 atoms held, in a cell of 1.24 nm² by 27.5 Å, with a dipole correction. Its k-mesh is 2×2 shifted for structures and 3×3 for energies, which are extrapolated from a Gaussian smearing of 0.2 eV. Each energy had a search for lower electronic states. rev-vdW-DF2's also tested for a magnet, and the other methods have spin only where it found one. Wavenumbers are with the slab held still, so by the reduced mass the stretch of a bond to one of its atoms is too low, by up to about half where that atom is much the lighter. Reactants and products are each at their lowest found, and apart, from runs that aren't among those timed here. For a metal complex that any cycle doses, a whole silane, H2, O2, O3 and N2O, that is only among the forms in which it lands from the gas. Free molecules and solids were relaxed in rev-vdW-DF2 too, in cells and meshes of their own, and each method has one cutoff for them and the slab. Atoms count as bonded within 1.22 times the sum of their covalent radii plus 0.1 Å, and hollows of different stacking aren't told apart.", "search": "The learned potential PET-MAD began 18 scans and 40 guesses with the bonds half made, and refined the lowest, which it also tried at 24 other places. Another learned potential climbed from 32 copies of the lowest tops. DFT tried 1 of the lowest paths, and a lower one may exist. Moves between sites and conformers are taken to be faster than the step. One calculator jumped between all these structures, which is the likely cause of any warning on its trajectory's energy.", "known_errors": ["Against 15 barriers of small molecules on Ru, Rh, Ir and NiAl, derived from measurements (three are those of functionals that match molecular beams, one of them RPBE), the mean absolute error was 0.41 eV (46% of the mean size) in rev-vdW-DF2, 0.50 (55%) in r²SCAN+rVV10, 0.35 (39%) in optB88-vdW and 0.16 (18%) in RPBE. On average rev-vdW-DF2 put the 7 from the gas 0.56 eV (77%) too low, the 5 splittings on the surface 0.29 eV (31%) too low and the 3 recombinations 0.28 eV (22%) too high. In rev-vdW-DF2, 29 differences between them of over 0.2 eV (0.87 on average) were 58% off, and 86% had the right sign. So rev-vdW-DF2 missed our pass mark (0.2 eV and 25%, with differences under 50% off and 85% right in sign). RPBE met it. Trends between faces are barely tested. No measured case had a halogen, a precursor or a large ligand, or was on Mo or a silicide.", "A random 162 steps were searched again on PET-MAD alone, about three times as hard and from another seed. In rev-vdW-DF2 its top was over 0.1 eV lower (about 14% of a typical barrier) in 24, and that much higher in 11. Only 10 of the lower ones were converged saddles that lead to the products, and those were at most 0.5 eV lower.", "As a test of the program alone, VASP made r²SCAN+rVV10 single points on the same structures for 1099 steps of smaller fragments without spin. Its barriers differed from our DFT code's by a mean 0.004 eV (0.6% of their mean size), and by at most 0.03."], "outcome": "The top is a saddle that was converged on DFT's forces, with a negative curvature along its mode. DFT relaxations from its two sides gave the structures before and after it. Those could stop at 0.05 eV/Å, so either may be a shelf and no true minimum.", "top_above_the_reactants_eV": {"r²SCAN+rVV10": 0.15, "optB88-vdW": 0.1, "RPBE": -0.01}, "top_above_the_free_molecule_eV": {"rev-vdW-DF2": -0.91, "r²SCAN+rVV10": -0.71, "optB88-vdW": -1.07, "RPBE": 0.17, "range": "1.24 eV, 173% of their mean size (0.36 eV without RPBE)", "signs": "differ, but only by RPBE's"}, "reaction_energy_eV": {"r²SCAN+rVV10": -1.52, "optB88-vdW": -1.21, "RPBE": -1.47, "signs": "agree"}, "rates": {"about": "By transition-state theory, at kT/h over the highest in free energy of the top and the two sides, with no tunnelling, diffusion or count of equivalent paths. Where two fragments meet, a constant is per site, and is to be multiplied by both coverages. The adsorbate's atoms vibrate harmonically on a rigid slab, with imaginary modes and those under 50 cm⁻¹ raised to that, which understates the entropy of what is loosely bound.", "°C": [200, 300, 400], "forward": {"rev-vdW-DF2_zero_point_change_to_the_top_eV": 0.0, "rev-vdW-DF2_prefactor_over_the_top_at_300_°C_per_s": "2.0e+12", "log10_rate_constant_per_s": {"rev-vdW-DF2": [10.9, 11.1, 11.3], "r²SCAN+rVV10": [10.8, 11.0, 11.2], "optB88-vdW": [11.3, 11.5, 11.6], "RPBE": [12.5, 12.4, 12.4], "range": [1.7, 1.4, 1.2], "range_without_RPBE": [0.5, 0.5, 0.4]}}, "backward": {"rev-vdW-DF2_zero_point_change_to_the_top_eV": -0.03, "rev-vdW-DF2_prefactor_over_the_top_at_300_°C_per_s": "5.8e+12", "log10_rate_constant_per_s": {"rev-vdW-DF2": [-1.1, 1.4, 3.1], "r²SCAN+rVV10": [-4.7, -1.6, 0.6], "optB88-vdW": [-0.9, 1.5, 3.2], "RPBE": [-2.5, 0.2, 2.1], "range": [3.8, 3.1, 2.6], "range_without_RPBE": [3.8, 3.1, 2.6]}}, "from_the_gas": {"about": "Of an ideal gas that is trapped at every collision, and then either leaves or takes this step, on 15 sites a nm².", "collisions_per_site_and_s_at_10_Pa": [4100.0, 3700.0, 3400.0], "log10_chance_per_collision": {"rev-vdW-DF2": [0.0, 0.0, 0.0], "r²SCAN+rVV10": [0.0, 0.0, 0.0], "optB88-vdW": [0.0, 0.0, 0.0], "RPBE": [-6.4, -5.9, -5.5], "range": [6.4, 5.9, 5.5], "range_without_RPBE": [0.0, 0.0, 0.0]}}}, "in_rev-vdW-DF2": {"apart": {"SiBr3I*": "Br to 1 Si; I to 1 Si", "Br*": "Br to 1 Si", "SiBr2I*": "Si to 1 Si"}, "along_the_path": {"before": {"parting_Si2–Br3_Å": 2.86, "bonded": "Br to 1 Si; I to 1 Si"}, "top": {"eV_against_the_top_on_the_structures_mesh": 0.0, "parting_Si2–Br3_Å": 3.36, "bonded": "Br to 1 Si; I to 1 Si"}, "after": {"eV_against_the_top_on_the_structures_mesh": -0.52, "parting_Si2–Br3_Å": 6.39, "bonded": "Br to 1 Si (×2); I to 1 Si"}}, "at_the_top": {"bonds_to_the_slab_Å": {"Br3–Si(s)": [2.29], "I5–Si(s)": [2.63]}, "own_bonds_Å": {"Br1–Si2": 2.3, "Si2–Br4": 2.41, "Si2–I5": 2.89}, "bader_charge_e": -1.07, "bader_charges_e": {"Br1": -0.62, "Si2": 1.09, "Br3": -0.62, "Br4": -0.58, "I5": -0.34}, "work_function_eV": {"clean": 4.58, "with_it": 5.41}, "largest_move_of_a_slab_atom_Å": 0.12, "wavenumbers_cm-1": "21i 21 27 29 36 41 46 61 71 102 110 177 201 278 362", "structure_Å": "Br1 0.00 0.00 5.67; Si2 0.90 -0.08 3.56; Br3 3.50 1.63 2.31; Br4 -0.54 1.51 2.47; I5 -0.53 -2.42 2.65; Si(s) 3.17 1.25 0.08; Si(s) -0.01 -2.01 0.11"}}, "notes": ["SiBr3I* is taken as it lands from the gas, with no full bond from its Si to the slab. A form with one may be much lower, and may be the one in which it lands on another face.", "In RPBE the reactant lies above the free molecule at this structure, so that method's rates here mean little."], "run_times": ["a search for a fragment's poses with the learned potential PET-MAD (89 atoms): 532 s on 16 vCPUs (AMD EPYC).", "a search for a step's saddles with the learned potential PET-MAD (89 atoms): 1,433 s on 16 vCPUs (AMD EPYC).", "rev-vdW-DF2 search for a saddle and its ends in our DFT code, with the learned potential PET-MAD choosing the steps (89 atoms): 493 s on 16 vCPUs (Intel Xeon).", "rev-vdW-DF2 relaxation of a slab in our DFT code (84 atoms): 23 s on 16 vCPUs (AMD EPYC).", "rev-vdW-DF2 single point on a slab in our DFT code, with a search for lower electronic states, 3 runs (84 to 89 atoms): 18 to 314 s each on 16 vCPUs (AMD EPYC, Intel Xeon).", "r²SCAN+rVV10 single point on a slab in our DFT code, with a search for lower electronic states, 2 runs (84 to 89 atoms): 111 to 123 s each on 16 vCPUs (AMD EPYC).", "optB88-vdW single point on a slab in our DFT code, with a search for lower electronic states, 2 runs (84 to 89 atoms): 34 to 60 s each on 16 vCPUs (AMD EPYC, Intel Xeon).", "RPBE single point on a slab in our DFT code, with a search for lower electronic states, 2 runs (84 to 89 atoms): 23 to 95 s each on 16 vCPUs (AMD EPYC, Intel Xeon).", "searches for saddles and their ends with a learned potential, and not DFT (89 atoms): 40 s on one shared H100.", "rev-vdW-DF2 force constants of an adsorbate by finite differences in our DFT code (89 atoms): 417 s on 16 vCPUs (AMD EPYC)."]}